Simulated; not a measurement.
{"formula": "U2In3Sn3", "space_group": "Pmmm", "property": "magnetic ground state among collinear orders", "method": {"name": "r²SCAN", "program": "dft", "known_error": "On compounds of Ce, Yb and the actinides in our tests, it told rightly whether a magnet has a net moment or is an antiferromagnet in 29 of 41, and gave moments to 30 of 43 that have no magnetic order. Its competing phases and elements may have used any of our builds. Put on one zero, their energies agreed within 0.13 meV per atom in nine of ten, but about one magnetic run in fifty ended in another state."}, "notes": ["The moments are spins alone, and a site's is that within a sphere whose radius is about 0.4 of its atom's shortest bond.", "The values with spin–orbit coupling rest on a further run, with no atom moved and the spins started along c. All the others leave it out. A small change in an actinide's spin doesn't show that the coupling matters little.", "A partly filled 5f shell has several states in r²SCAN, and a calculation can end in one that is up to 0.1 eV per atom above the lowest, with another gap and another ranking of the magnetic orders. In our tests, r²SCAN's volumes for metals with moments on uranium ran from 4% too small to 7% too large.", "The moments on uranium are the spins alone, without the orbital moment, which opposes the spin and is usually as large or larger. The real moments on uranium, and their order, may be quite different, and in many such metals they vanish.", "The fillings of the 5f orbitals in these states weren't compared, so some of the difference between them may not be a coupling of the spins.", "DFT can miss strong correlation in the 5f bands of uranium, so the real states at the Fermi level may be quite different.", "r²SCAN can give a metal moments that are too large, or that the real one lacks, and can choose the wrong order."], "caution": "Some of these results are doubtful; see the notes after them.", "values": {"magnetic_order": "antiferromagnetic", "kind_of_order_is_decided_in_this_method": true, "net_moment_μB_per_formula_unit": 0.0, "site_moments_μB": {"U": [2.52, -2.52]}, "with_spin_orbit": {"sizes_of_spin_moments_μB": {"U": 2.33}}, "without_it_on_the_same_k_points": {"sizes_of_spin_moments_μB": {"U": 2.51}}, "list_of_orders": [{"order": "the ground state's order (spins opposed in all of the U–U pairs at 4.50 Å, none at 4.63 Å, all at 4.65 Å and none at 4.76 Å)", "energy_meV_per_magnetic_atom": -65}, {"order": "spins opposed in none of the U–U pairs at 4.50 Å, all at 4.63 Å, none at 4.65 Å and none at 4.76 Å", "energy_meV_per_magnetic_atom": -44}, {"order": "spins opposed in all of the U–U pairs at 4.50 Å, none at 4.63 Å, none at 4.65 Å and none at 4.76 Å", "energy_meV_per_magnetic_atom": -39}, {"order": "spins opposed in none of the U–U pairs at 4.50 Å, all at 4.63 Å, none at 4.65 Å and all at 4.76 Å", "energy_meV_per_magnetic_atom": -35}, {"order": "parallel spins", "energy_meV_per_magnetic_atom": 0}]}, "structure": {"cell": {"a": 4.655, "b": 4.758, "c": 9.122}, "sites": [["U", "2q", 0, 0, 0.2533], ["In", "1e", 0, 0.5, 0], ["In", "2t", 0.5, 0.5, 0.2462], ["Sn", "1b", 0.5, 0, 0], ["Sn", "1d", 0.5, 0, 0.5], ["Sn", "1g", 0, 0.5, 0.5]], "relaxed_in": "r²SCAN", "starting_structure": "a calculated one from the Materials Project"}, "ground_state": {"method": "r²SCAN", "program": "dft", "energy_above_hull_meV_per_atom": 0}, "notes_on_the_results": {"notes": ["By their coarse meshes of k-points, the list's energies can be several meV off.", "Spins are opposed in all of the U–U pairs at 4.50 Å and in all at 4.62 Å. The spins form alternating (001) layers, 4.6 Å apart.", "This is the lowest state found from 17 collinear starts. The list's distances and energies, per U, are from rougher runs with fewer k-points, on the structure relaxed from parallel spins. With the two compared states relaxed and with the full k-points, this state lies 50 meV per U below parallel spins. The list leaves out further states, from −35 up."]}}